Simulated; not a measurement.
{"formula": "Ba2SnO2Se2", "space_group": "I4/mmm", "property": "phonon spectrum", "method": {"name": "harmonic phonons by finite displacements in r²SCAN", "program": "The DFT code for the forces and phonopy 4.13 for the interpolation, with our own scripts for the force constants and sums", "known_error": "In our tests of r²SCAN on insulators without moments, the highest optical frequency at Γ, without any longitudinal shift, was typically 1.3% from the measured one (91 crystals) and the entropy at 298 K 1.2% (62), with nine in ten within about 6 and 4%, but one soft polar mode was 30% too low."}, "notes": ["The force constants are from frozen waves at 4 distinct wavevectors, on a superlattice that is at least 8 Å across.", "The LO–TO splitting is from Born charges and ε∞ found by perturbation theory with r²SCAN.", "The optical frequencies at Γ are without the shift of the longitudinal modes.", "On a superlattice under 10 Å across the displacements may be off by 5% or more, since it has few of the long waves on which they rest.", "The sums over the modes are given whether or not the crystal survives to each temperature, and leave out anharmonicity and thermal expansion.", "An instability between the calculated wavevectors could be missed, as could a weak one to a uniform strain.", "The Debye temperature is that of a Debye spectrum with the same mean frequency, and can lie far from the usual one, which rests on the sound waves.", "The dispersion's lines are in the reciprocal axes of the conventional cell, and run from Γ up to the wave that doubles the primitive cell. A point with * is interpolated, which is least sure for the lowest branches, and can make a real mode imaginary. At ζ = 0 the longitudinal modes have their shift for that direction. On a superlattice under 10 Å across, a low mode with * can be off by half or more, as one was in our test of HfVGe.", "Wavevectors q are in the reciprocal axes of the conventional cell.", "The values leave out spin–orbit coupling.", "The remaining notes are on the crystal's structure and ground state.", "With spin–orbit coupling a gap in r²SCAN is usually too narrow, so it needn't be nearer the real one than the gap without."], "caution": "The crystal's structure or ground state is in some doubt; see the notes after the results.", "values": {"has_imaginary_modes": false, "highest_frequency_cm-1": 444, "optical_frequencies_at_gamma_cm-1": [62, 62, 94, 101, 101, 107, 148, 148, 153, 153, 179, 192, 192, 210, 240, 304, 335, 335], "highest_longitudinal_frequency_at_gamma_cm-1": 402, "frequencies_at_zone_boundary_cm-1": {"q = (0, 0, 1)": [21, 21, 51, 62, 62, 99, 101, 101, 102, 148, 148, 152, 152, 183, 192, 192, 224, 239, 337, 337, 352], "q = (1/2, 0, 1/2)": [61, 77, 96, 101, 104, 106, 108, 112, 124, 130, 135, 139, 161, 166, 221, 238, 259, 261, 298, 321, 401], "q = (1/2, 1/2, 0)": [65, 67, 68, 68, 71, 94, 124, 136, 143, 154, 154, 156, 156, 204, 204, 216, 236, 247, 248, 328, 444]}, "dispersion_cm-1": {"(ζ, 0, 0)": {"ζ = 0": [0, 0, 0, 62, 62, 94, 101, 106, 107, 148, 153, 153, 164, 179, 192, 210, 240, 279, 304, 335, 402], "ζ = 1/4*": [38, 64, 73, 81, 86, 88, 95, 106, 140, 141, 146, 147, 152, 178, 214, 214, 242, 287, 289, 328, 404], "ζ = 1/2*": [61, 77, 95, 101, 104, 106, 108, 111, 124, 131, 135, 139, 160, 167, 221, 238, 257, 263, 298, 321, 401], "ζ = 3/4*": [51, 66, 72, 81, 82, 91, 98, 106, 138, 141, 145, 145, 150, 158, 212, 224, 241, 274, 312, 332, 377], "ζ = 1": [21, 21, 51, 62, 62, 99, 101, 101, 102, 148, 148, 152, 152, 183, 192, 192, 224, 239, 337, 337, 352]}, "(ζ, ζ, 0)": {"ζ = 0": [0, 0, 0, 62, 62, 94, 101, 106, 107, 148, 153, 153, 164, 179, 192, 210, 240, 279, 304, 335, 402], "ζ = 1/8*": [27, 28, 64, 66, 83, 90, 95, 114, 126, 145, 151, 155, 156, 178, 191, 212, 240, 289, 295, 324, 411], "ζ = 1/4*": [47, 53, 68, 83, 99, 108, 108, 132, 132, 137, 157, 159, 161, 169, 187, 216, 242, 274, 293, 309, 427], "ζ = 3/8*": [60, 61, 71, 82, 87, 93, 117, 144, 144, 146, 156, 156, 157, 190, 194, 217, 245, 254, 255, 324, 440], "ζ = 1/2": [65, 67, 68, 68, 71, 94, 124, 136, 143, 154, 154, 156, 156, 204, 204, 216, 236, 247, 248, 328, 444]}, "(0, 0, ζ)": {"ζ = 0": [0, 0, 0, 62, 62, 101, 101, 107, 115, 148, 148, 153, 153, 179, 192, 192, 225, 240, 335, 335, 343], "ζ = 1/4*": [8, 8, 18, 62, 62, 101, 101, 105, 115, 148, 148, 153, 153, 179, 192, 192, 225, 240, 335, 335, 344], "ζ = 1/2*": [15, 15, 34, 62, 62, 100, 101, 101, 112, 148, 148, 152, 152, 181, 192, 192, 225, 240, 336, 336, 347], "ζ = 3/4*": [19, 19, 46, 62, 62, 98, 101, 101, 107, 148, 148, 152, 152, 183, 192, 192, 224, 239, 337, 337, 350], "ζ = 1": [21, 21, 51, 62, 62, 99, 101, 101, 102, 148, 148, 152, 152, 183, 192, 192, 224, 239, 337, 337, 352]}}, "density_of_states": {"bin_width_cm-1": 25, "percent_of_modes": [0, 2, 10, 15, 9, 15, 14, 3, 7, 5, 4, 4, 5, 2, 0, 1, 2, 2]}, "mean_frequency_cm-1": 169, "mean_frequency_by_element_cm-1": {"Ba": 100, "Sn": 153, "O": 277, "Se": 138}, "debye_temperature_of_the_mean_frequency_K": 324, "widest_gap_cm-1": 0, "zero_point_energy_meV_per_atom": 31.4, "vibrational_free_energy_meV_per_atom": {"50 K": 31, "100 K": 26, "200 K": 6, "298 K": -25, "600 K": -162, "1000 K": -404}, "vibrational_entropy_J_per_K_mol_atoms": {"50 K": 4.1, "100 K": 12.4, "200 K": 25.6, "298 K": 34.6, "600 K": 51.4, "1000 K": 64.0}, "isochoric_heat_capacity_J_per_K_mol_atoms": {"50 K": 8.0, "100 K": 15.9, "200 K": 21.6, "298 K": 23.3, "600 K": 24.5, "1000 K": 24.8}, "isochoric_specific_heat_at_298_K_J_per_g_K": 0.28, "mean_on_site_force_constant_N_per_m": {"Ba": 96, "Sn": 192, "O": 78, "Se": 99}, "rms_displacement_along_one_axis_at_298_K_Å": {"Ba": 0.095, "Sn": 0.077, "O": 0.105, "Se": 0.093}, "rms_displacement_along_one_axis_at_0_K_Å": {"Ba": 0.038, "Sn": 0.034, "O": 0.066, "Se": 0.042}, "rms_displacement_by_axis_at_298_K_Å": {"Ba": {"c": 0.107, "perpendicular to c": 0.089}, "Sn": {"c": 0.075, "perpendicular to c": 0.078}, "O": {"c": 0.11, "perpendicular to c": 0.102}, "Se": {"c": 0.084, "perpendicular to c": 0.096}}}, "structure": {"cell": {"a": 4.44, "c": 16.037}, "sites": [["Ba", "4e", 0, 0, 0.3802], ["Sn", "2a", 0, 0, 0], ["O", "4c", 0, 0.5, 0], ["Se", "4e", 0, 0, 0.164]], "relaxed_in": "r²SCAN", "starting_structure": "a calculated one from the Alexandria database"}, "ground_state": {"method": "r²SCAN", "program": "dft", "energy_above_hull_meV_per_atom": 88, "magnetic_order": "none"}, "notes_on_the_results": {"notes": ["The zone's boundary is listed only where a wave doubles the cell. The softest mode there has 47% of its kinetic energy on Ba, 27% on Se and 20% on Sn, and moves the atoms mostly perpendicular to c.", "The spectrum has no gap wider than 6 cm⁻¹.", "The remaining notes are on the crystal's structure and ground state.", "In r²SCAN, a gap as narrow as this crystal's is often half the real one, or less."]}, "run_times": {"this_property": ["r²SCAN single point (7 atoms, 512 k-points): 16 s on 4 vCPUs (Intel Xeon).", "r²SCAN single point, 24 runs: from 9 s (7 atoms, 512 k-points) to 63 s (14 atoms, 256 k-points) on 16 vCPUs, summing to 11 min.", "r²SCAN DFPT permittivity and Born charges with their ground state (7 atoms, 243 k-points, further k-points of its own for the field's response): 34 s on 16 vCPUs (Intel Xeon).", "phonopy, phonon spectrum and thermal properties from given force constants (7 atoms): 2 s on 4 vCPUs (Intel Xeon).", "phonopy, phonon density of states from given force constants (7 atoms): 1 s on 4 vCPUs (Intel Xeon).", "phonopy, phonon dispersion from given force constants (7 atoms): 1 s on 4 vCPUs (Intel Xeon).", "Together these used 3.1 vCPU-hours."]}}